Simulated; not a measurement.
{"formula": "AgBiCuF6", "space_group": "C2/c", "property": "altermagnetism and spin splitting", "method": {"name": "r²SCAN+U (U = 3 eV on Cu)", "program": "dft", "known_error": "Its classing of a given order agreed with a second analysis for all 137 antiferromagnets in our tests, so it is as sure as the calculated order and structure."}, "notes": ["These values belong to the calculated collinear order, which may well not be the real one, and another order would have others.", "The values leave out spin–orbit coupling.", "The remaining notes are on the crystal's structure and ground state.", "In our tests on five chlorides and bromides, the gap in r²SCAN with a U was up to 1.5 eV too narrow. We have tested no fluoride, whose gap may be several eV too narrow.", "r²SCAN+U can choose the wrong magnetic order, or give one to a crystal that really has none.", "Where Cu is beyond divalent, the gap and the moments can be false: r²SCAN with a U gave both to LaCuO₃, whose films are paramagnetic metals (Wang et al., arXiv:2504.07369, 2025).", "With a U, an order of the d orbitals can distort a crystal far more than it really does."], "caution": "The crystal's structure or ground state is in some doubt; see the notes after the results.", "structure": {"cell": {"a": 5.918, "b": 10.132, "c": 9.181, "beta": 91.2}, "sites": [["Ag", "4a", 0, 0, 0], ["Bi", "4e", 0, 0.3329, 0.25], ["Cu", "4e", 0, 0.6674, 0.25], ["F", "8f", 0.1391, 0.4686, 0.8663], ["F", "8f", 0.1592, 0.1957, 0.858], ["F", "8f", 0.1655, 0.1788, 0.3767]], "relaxed_in": "r²SCAN+U (U = 3 eV on Cu)", "starting_structure": "a calculated one from the Alexandria database"}, "values": {"is_altermagnet": false, "largest_spin_moment_within_a_sphere_μB": 0.79}, "ground_state": {"method": "r²SCAN+U", "program": "dft", "energy_above_hull_meV_per_atom": 95, "magnetic_order": "antiferromagnetic", "kind_of_order_is_decided_in_this_method": false}, "notes_on_the_results": {"notes": ["In the calculated order, spins are opposed in all of the Cu–Cu pairs at 5.66 Å and in all at 5.71 Å. The real crystal's pattern can be another.", "It isn't an altermagnet, since an inversion takes one spin's atoms to the other's, which makes the two spins' bands the same at every k-point. None of the orders that were searched is one.", "The remaining notes are on the crystal's structure and ground state.", "The crystal's relaxation began in space group P-31c with 18 atoms in the primitive cell, and didn't keep that symmetry.", "The magnetic order is undecided, since the lowest states are too close to rank with confidence.", "The gap depends on the order: in r²SCAN+U and on the same k-points, another state, with a net moment of 1.0 μB per formula unit, has a gap that is 0.05 eV narrower."]}}